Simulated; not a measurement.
{"formula": "NaYO2", "space_group": "C2/c", "property": "quasiparticle band gap", "method": {"name": "G₀W₀ from r²SCAN, without phonons or spin–orbit coupling, but for the values that name the coupling", "program": "dft", "known_error": "In our tests on 25 oxides such as SnO₂, CaO and LaAlO₃, G₀W₀ from r²SCAN missed 12 measured band gaps by 0.4 eV on average, either way, and lay 0.3 above 13 edges of absorption."}, "notes": ["For the gap with spin–orbit coupling, each band edge is moved as the coupling moves it in r²SCAN.", "Excitons absorb light below this gap: by some tens of meV in a covalent semiconductor, by up to several tenths of an eV in an oxide, and by 1 to 4 eV where molecular ions or separate groups, such as NO₂⁻ or VO₄³⁻, hold them.", "The DFT code gives the quasiparticle levels, and our own scripts extrapolate them in plane waves and k-points and interpolate them onto a denser mesh of k-points.", "Coordinates of k are in the reciprocal axes of the conventional cell."], "caution": "Some of these results are doubtful; see the notes after them.", "structure": {"cell": {"a": 6.62, "b": 13.194, "c": 5.931, "beta": 122.95}, "sites": [["Na", "4e", 0, 0.0557, 0.25], ["Na", "4e", 0, 0.8196, 0.25], ["Y", "4e", 0, 0.3068, 0.25], ["Y", "4e", 0, 0.5673, 0.25], ["O", "8f", 0.2072, 0.4366, 0.2082], ["O", "8f", 0.2294, 0.3119, 0.7096]], "relaxed_in": "r²SCAN", "starting_structure": "a measured one from the Crystallography Open Database"}, "values": {"band_gap_eV": 6.82, "gap_type": "direct, or nearly so", "valence_top_at": "Γ", "conduction_bottom_at": "Γ", "least_direct_gap_eV": 6.82, "numerical_error_eV": 0.1, "quasiparticle_weight_at_valence_top": 0.77, "quasiparticle_weight_at_conduction_bottom": 0.85, "gap_between_the_same_states_in_r²SCAN_eV": 5.09, "gap_between_the_same_states_with_bare_exchange_eV": 14.1, "band_gap_with_spin_orbit_eV": 6.8, "least_direct_gap_with_spin_orbit_eV": 6.8}, "ground_state": {"method": "r²SCAN", "program": "dft", "energy_above_hull_meV_per_atom": 0, "band_gap_eV": 5.07, "magnetic_order": "none"}, "notes_on_the_results": {"notes": ["Those differ slightly, which adds to the error of any difference between the runs, and can by itself fail a check.", "Other k-points, in another valley or along a flat band, lie so near an edge in energy that whether the gap is direct is too close to tell. Taken at face value, the valence band is 0.04 eV lower at a point near k = (0.29, 0, −0.29) than at Γ.", "In r²SCAN the conduction-band bottom lies elsewhere, at the zone-boundary point k = (0, 1, 0.5). G₀W₀ puts the band there 0.24 eV above its own bottom.", "On 24 k-points, with the screening and the empty bands cut off at 100 eV, G₀W₀'s gap is an unconverged 6.22 eV. Extrapolating the mesh, from 12 and 24 points, changes that by −0.01 eV. Extrapolating the basis, by runs with harder PAW files and cutoffs of up to 260 eV on a coarser mesh, and by a remainder that is fitted to higher cutoffs in small cells, changes it by +0.61 eV. The numerical error is about ±0.10 eV, mostly from the basis.", "Spin–orbit coupling changes r²SCAN's gap by under 0.02 eV."]}, "run_times": {"this_property": ["G₀W₀@r²SCAN quasiparticle energies with their ground state, 2 runs (16 atoms, 558 bands, 100 eV screening cutoff): 24 s (4 k-points) and 51 s (12 k-points) on 4 vCPUs (Intel Xeon).", "G₀W₀@r²SCAN quasiparticle energies with their ground state (16 atoms, 24 k-points, 558 bands, 100 eV screening cutoff): 18 s on 16 vCPUs (AMD EPYC).", "G₀W₀@r²SCAN quasiparticle energies with their ground state, 2 runs (16 atoms, 4 k-points): 6.0 min (595 bands, 105 eV screening cutoff) and 14 min (1,110 bands, 165 eV screening cutoff) on 4 vCPUs (Intel Xeon).", "G₀W₀@r²SCAN quasiparticle energies with their ground state (16 atoms, 4 k-points, 2,133 bands, 260 eV screening cutoff): 10 min on 16 vCPUs (AMD EPYC).", "r²SCAN single point with band energies (16 atoms, 45 k-points, bands at 11 k-points): 20 s on 4 vCPUs (Intel Xeon).", "r²SCAN+SOC single point with band energies (16 atoms, 45 k-points, with a search for the band edges over many further k-points): 10 s on 16 vCPUs (AMD EPYC).", "Together these used 4.2 vCPU-hours."]}}